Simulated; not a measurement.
{"formula": "KLa2PtO5", "space_group": "P4/mbm", "property": "band gap", "method": {"name": "HSE06, without phonons or spin–orbit coupling", "program": "dft", "known_error": "In our one test on a magnet of a 4d or 5d metal HSE06's gap was about 2 eV wider than the measured one, and in 44 magnetic insulators of 3d metals it missed by 0.7 eV on average."}, "notes": ["Whether the gap is direct is judged in the zone of the magnetic cell, which is twice as large as the crystal's primitive cell and folds its bands.", "HSE06 with spin–orbit coupling isn't set up here for magnets.", "Spin–orbit coupling, which is left out, may change this gap.", "The remaining notes are on the crystal's structure and ground state.", "The ground state's band edges weren't searched for again with spin–orbit coupling, so its gap with that may be too wide. The ground state's two gaps alone don't show whether spin–orbit coupling has inverted the bands.", "The magnetic orders were compared without spin–orbit coupling, which is strong on Pt, and can change which is lowest.", "r²SCAN can choose the wrong magnetic order, or give one to a crystal that really has none."], "caution": "Some of these results are doubtful; see the notes after them.", "values": {"band_gap_eV": 1.29, "gap_type": "indirect, but nearly direct", "least_direct_gap_eV": 1.31, "band_gap_with_spin_orbit_eV": null, "sizes_of_the_largest_moments_within_atomic_spheres_μB": {"Pt": 0.45}}, "structure": {"cell": {"a": 6.983, "c": 5.83}, "sites": [["K", "2a", 0, 0, 0], ["La", "4h", 0.1812, 0.6812, 0.5], ["Pt", "2d", 0, 0.5, 0], ["O", "2b", 0, 0, 0.5], ["O", "8k", 0.3667, 0.8667, 0.2473]], "relaxed_in": "r²SCAN", "starting_structure": "a calculated one from the Alexandria database"}, "ground_state": {"method": "r²SCAN", "program": "dft", "energy_above_hull_meV_per_atom": 28, "band_gap_eV": 0.12, "band_gap_with_spin_orbit_eV": 0.19, "magnetic_order": "antiferromagnetic"}, "notes_on_the_results": {"notes": ["HSE06 can hold up moments and open a false gap in a compound of a 4d or 5d metal that is really a metal, as many ruthenates and molybdates are.", "The remaining notes are on the crystal's structure and ground state.", "Spin–orbit coupling takes the ground state's largest spin moment from 0.39 to 0.20 μB."]}, "run_times": {"this_property": ["HSE06 single point with band energies, 2 runs (36 atoms, 18 k-points, bands at 5 k-points, spin-polarised): 57 to 60 s each on 32 vCPUs (Intel Xeon)."]}}